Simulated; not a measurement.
{"formula": "BN", "space_group": "P6_3mc", "property": "point defect", "of": {"defect": "O on N's site"}, "method": {"name": "HSE06 supercell at one k-point, with the atoms held where r²SCAN left them after a search in PBEsol, and corrected for its size", "program": "VASP 6.6.1, with our DFT code for the band gap and the permittivities, and pydefect 0.10.1 for the correction"}, "notes": ["Charges from +1 to −1 were calculated, in a supercell of 128 atoms whose images lie 9.8 Å apart. There, at one mean-value k-point, away from Γ, VASP relaxed twelve defect structures with PBEsol, and then, with r²SCAN, the best at each charge that the defect held. A relaxation stops, often at its first step in the second functional, once it is predicted to gain under 4 meV more in the first or 8 meV in the second, and that gain is counted. One that runs out of steps may have up to 50 meV left. The size correction (after Kumagai and Oba) uses a static permittivity of 6.7 to 7.2 by axis.", "Only the nearest neighbours are listed, so longer bonds may be left out.", "The remaining notes are on the crystal's structure and ground state.", "The gap in r²SCAN is typically 20 to 30% too narrow, by our tests."], "caution": "Some of these results are doubtful; see the notes after them.", "values": {"host_band_gap_eV": 6.53, "stable_charges": [1, -1], "transition_levels": [{"charges": "+1/-1", "above_valence_band_eV": 5.2, "below_conduction_band_eV": 1.33}]}, "structure": {"cell": {"a": 2.544, "c": 4.208}, "sites": [["B", "2b", "1/3", "2/3", 0], ["N", "2b", "1/3", "2/3", 0.3746]], "relaxed_in": "r²SCAN", "starting_structure": "a calculated one from the Materials Project"}, "ground_state": {"method": "r²SCAN", "program": "our DFT code", "energy_above_hull_meV_per_atom": 78, "magnetic_order": "none"}, "notes_on_the_results": {"notes": ["VASP then ran HSE06 on three of the defect's structures and on the perfect cell, with the atoms held. Those are the states that were stable in r²SCAN or might become so, and the hybrid hasn't tested any other charge. The valence-band top is the perfect cell's highest level, moved by r²SCAN's step from its k-point to the true top, and the gap of 6.5 eV is HSE06's by our DFT code.", "As the Fermi level rises through the gap, the defect's charge goes from +1 to −1. (+1/−1) lies 5.20 eV above the valence-band top and 1.33 eV below the conduction-band bottom. It takes more than one electron at once (negative U), and there the charge 0 lies 0.26 eV higher.", "Counting from the valence-band top, the study from r²SCAN's energies, in the same gap, has (+1/−1) at 5.29 eV.", "At a charge of +1, it has 4 B at 1.63 to 1.66 Å, where N had 4 B at 1.56 Å. At a charge of −1, it has 3 B at 1.54 Å, where N had 4 B at 1.56 Å (of which 1 B is now 2.34 Å away).", "HSE06 often makes so wide a gap too narrow, by a few tenths of an eV or, in the widest, by over 2 eV, so levels may lie further from one edge or both than is given, and one just inside the true gap may be missed.", "The remaining notes are on the crystal's structure and ground state.", "The crystal lies 78 meV per atom above another structure of this formula, a measured one (COD 9008997) in space group P6_3/mmc, whose strongest bonds, judged by their lengths, form layers."], "on_the_method": {"known_error": "Twenty donors' levels were 0.13 eV from measured ones on average, but the eight deeper than 0.1 eV were 0.3 off and the worst 1.2."}}, "run_times": {"this_property": ["Our DFT code, r²SCAN single point (4 atoms, 486 k-points): 4 s on 4 vCPUs (AMD EPYC).", "Our DFT code, HSE06 single point with band energies, 2 runs (4 atoms, 320 k-points, bands at 1 k-point): 5 to 6 s each on 16 vCPUs (AMD EPYC).", "Our DFT code, r²SCAN single point with band energies (4 atoms, 1,008 k-points, bands at 4 k-points): 5 s on 4 vCPUs (AMD EPYC).", "Our DFT code, r²SCAN DFPT Γ-point phonons, permittivity and Born charges with their ground state (4 atoms, 486 k-points, further k-points of its own for the field's response): 9 s on 4 vCPUs (AMD EPYC).", "pydefect, finite-size charge corrections, 13 runs: 2 to 3 s each on 4 vCPUs (AMD EPYC), summing to 29 s.", "Its runs, timed or not, include those on the perfect crystal, and the semilocal search for the defect's structures."]}}